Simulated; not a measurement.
{"formula": "MgPd4PtAs", "space_group": "P4/mmm", "property": "orbital make-up of the electronic states", "method": {"name": "r²SCAN, with Löwdin's projections of the states", "program": "our DFT code", "known_error": "In our tests on 61 crystals, our DFT code and VASP agreed within 0.05 eV on a centre and 1 point on a share nine times in ten, but another choice of orbitals often changes a share by 10 to 60% of itself, and typically moves a centre by 0.1 eV, or by 0.3 for an early metal's d and 0.7 for a metal's p."}, "notes": ["Our DFT code projects the states on free atoms' orbitals, made orthogonal by Löwdin's method, and our own script averages over energy, so counts and shares are approximate.", "A shell's centre is the mean energy of the middle 80% of its filled states, over all its element's atoms, and its marks are the means around their 10% and 90% points. Its count includes its share of the bonds, so a formally empty shell has one too.", "Energies are from the Fermi level, and states are counted down to −12 eV, or −17 for As 4s and As 4p. A shell may have gaps between its marks, so its centre is a mean and needn't be a level. Weight in a distant band can pull a mark far out, and the centre too.", "Densities of states are of both spins, and are converged to about 5%, except beside narrow peaks and in dips. Those at the Fermi level are averaged over about 0.1 eV, so beside a steep edge they take in its tail.", "The rest of the states lies in shells that aren't named, such as most elements' outer s, or in no orbital, as between the atoms. Most metals' empty p shells aren't projected on, so their neighbours' counts and shares take in part of that weight.", "These states are calculated without spin–orbit coupling, which would split Pt 5d."], "structure": {"cell": {"a": 3.966, "c": 7.008}, "sites": [["Mg", "1a", 0, 0, 0], ["Pd", "4i", 0, 0.5, 0.2847], ["Pt", "1c", 0.5, 0.5, 0], ["As", "1d", 0.5, 0.5, 0.5]], "relaxed_in": "r²SCAN", "starting_structure": "a calculated one from the Open Quantum Materials Database"}, "values": {"filled_shells": {"Pd 4d": {"electrons_per_atom": 9.3, "centre_eV": -2.77, "lower_mark_eV": -4.8, "upper_mark_eV": -1.0}, "Pt 5d": {"electrons_per_atom": 9.3, "centre_eV": -2.45, "lower_mark_eV": -4.4, "upper_mark_eV": -0.7}, "As 4s": {"electrons_per_atom": 1.6, "centre_eV": -12.07, "lower_mark_eV": -12.8, "upper_mark_eV": -5.0}, "As 4p": {"electrons_per_atom": 3.4, "centre_eV": -4.65, "lower_mark_eV": -6.3, "upper_mark_eV": -0.8}}, "states_at_the_fermi_level_per_eV_per_atom": 0.26, "mean_states_per_eV_per_atom_in_ranges_from_the_fermi_level": {"−1.5 to 0 eV": 1.09, "−0.3 to 0 eV": 0.63, "0 to 0.3 eV": 0.2, "0 to 1.5 eV": 0.24}, "shares_at_the_fermi_level_percent": {"Pd 4d": 39, "As 4p": 17, "Pt 5d": 10, "As 4s": 2, "the rest": 32}, "states_at_the_fermi_level_per_eV_per_atom_of_its_element": {"Pd 4d": 0.18, "Pt 5d": 0.18, "As 4s": 0.046, "As 4p": 0.31}}, "ground_state": {"method": "r²SCAN", "program": "our DFT code", "energy_above_hull_meV_per_atom": 0, "magnetic_order": "none"}, "notes_on_the_results": {"notes": ["Within 1.5 eV of the Fermi level the density of states, per eV and atom and averaged over about 0.1 eV, is highest (2.04) at the lower end of that range. Within 1.5 eV of the Fermi level it is lowest (0.17) at +0.35 eV."]}, "run_times": {"this_property": ["Our DFT code, r²SCAN single point with density of states (7 atoms, 405 k-points, 2,890-point k-mesh for the density of states): 41 s on 4 vCPUs (Intel Xeon)."]}}